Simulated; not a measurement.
{"formula": "AgAu7Ga2", "space_group": "I4/mmm", "property": "relaxed structure and formation energy", "method": {"name": "r²SCAN", "program": "dft", "known_error": "On alloys and other crystals with few anions or none in our tests, it missed measured formation enthalpies by 0.05 eV per atom and volumes by 1.5% on average. Its competing phases and elements may have used any of our builds. Put on one zero, their energies agreed within 0.13 meV per atom in nine of ten, but about one magnetic run in fifty ended in another state."}, "notes": ["A learned potential took the relaxation's first steps, and DFT finished it. No distortion of lower symmetry was looked for, except any that an order of spins or orbitals brings, so the crystal may be unstable against one.", "The values with spin–orbit coupling rest on a further run, with no atom moved. All the others leave it out.", "The hull is built from a list of measured and predicted phases of these elements, in the same method. Most of those were relaxed by a learned potential and then loosely by DFT, which in a few left the potential's cell as it was.", "In our tests the cohesive energies of 22 transition metals missed by 0.4 eV per atom on average, and a compound carries its elements' errors in proportion.", "The states at the Fermi level are averaged over about 0.1 eV.", "A label such as Au1 counts that element's sites, in the structure's order.", "The formation energy is relative to fcc Ag, fcc Au and α-Ga.", "Our list of phases has no other structure of this formula, so none was compared."], "structure": {"cell": {"a": 4.205, "c": 20.626}, "sites": [["Ag", "2a", 0, 0, 0], ["Au", "2b", 0, 0, 0.5], ["Au", "4d", 0, 0.5, 0.25], ["Au", "8g", 0, 0.5, 0.0981], ["Ga", "4e", 0, 0, 0.3264]], "relaxed_in": "r²SCAN", "before_relaxation": {"source": "a calculated one from the Alexandria database", "space_group": "I4/mmm", "cell": {"a": 4.228, "c": 21.163}, "sites": [["Ag", "2a", 0, 0, 0], ["Au", "2b", 0, 0, 0.5], ["Au", "4d", 0, 0.5, 0.25], ["Au", "8g", 0, 0.5, 0.0977], ["Ga", "4e", 0, 0, 0.3266]]}}, "values": {"formation_energy_eV_per_atom": -0.091, "energy_above_hull_meV_per_atom": 27, "cohesive_energy_eV_per_atom": 3.34, "band_gap_eV": 0.0, "states_at_fermi_level_per_eV_per_atom": 0.31, "unenhanced_sommerfeld_coefficient_mJ_per_K2_per_mol_of_atoms": 0.73, "density_g_per_cm3": 14.81, "volume_Å3_per_atom": 18.23, "magnetic_order": "none", "formation_energy_with_spin_orbit_eV_per_atom": -0.09, "band_gap_with_spin_orbit_eV": 0.0, "states_at_fermi_level_with_spin_orbit_per_eV_per_atom": 0.32, "dimensions_of_bonding": 3, "is_polar": false, "nearest_neighbours_Å": {"Au–Ga": 2.62, "Ag–Au": 2.92, "Au–Au": 2.92}, "neighbours": {"Ag": "12 Au (8 at 2.92 and 4 at 2.97 Å) [cuboctahedron]", "Au1": "8 Au at 2.92 Å and 4 Ag at 2.97 Å [cuboctahedron]", "Au2": "4 Ga at 2.63 Å and 6 Au (4 at 2.97 and 2 at 3.13 Å)", "Au3": "2 Ga at 2.62 Å (107° apart), 2 Ag at 2.92 Å and 7 Au (2 at 2.92, 4 at 2.97 and 1 at 3.13 Å)", "Ga": "8 Au (4 at 2.62 and 4 at 2.63 Å) [cube]"}, "lowest_mixture_of_other_formulas": [{"formula": "Au3Ga2", "space_group": "Pnma", "share_of_atoms": 0.5, "formation_energy_eV_per_atom": -0.187, "structure_is_from": "Alexandria"}, {"formula": "AgAu3", "space_group": "Pm-3m", "share_of_atoms": 0.32, "formation_energy_eV_per_atom": -0.06, "structure_is_from": "the Materials Project"}, {"formula": "AgAu8", "space_group": "I4/mmm", "share_of_atoms": 0.18, "formation_energy_eV_per_atom": -0.028, "structure_is_from": "Alexandria"}], "energy_above_that_mixture_meV_per_atom": 27}, "notes_on_the_results": {"notes": ["No lower state came from starting with parallel spins."]}, "run_times": {"relaxation_and_ground_state": ["The learned potential PET-MAD, first guess at the structure, which DFT may not use (10 atoms): 16 s on 4 vCPUs (AMD EPYC).", "r²SCAN single point, 5 runs (10 atoms): from 10 s (64 k-points, spin-polarised) to 24 s (576 k-points) on 4 vCPUs (Intel Xeon), summing to 82 s.", "r²SCAN relaxation (10 atoms, 243 k-points, 11 steps): 13 s on 16 vCPUs (AMD EPYC).", "r²SCAN single point with band energies (10 atoms, 256 k-points, bands at 119 k-points): 8 s on 16 vCPUs (AMD EPYC).", "r²SCAN single point with density of states (10 atoms, 147 k-points, 1,176-point k-mesh for the density of states): 23 s on 4 vCPUs (Intel Xeon).", "r²SCAN+SOC single point with density of states (10 atoms, 147 k-points, 1,176-point k-mesh for the density of states): 40 s on 16 vCPUs (Intel Xeon).", "Together these used 24 vCPU-minutes."]}}